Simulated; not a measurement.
{"formula": "MgWO4", "space_group": "C2/c", "property": "lattice thermal conductivity", "of": {"temperature_K": 600}, "method": {"name": "the phonons' Boltzmann equation with three-phonon, four-phonon and isotope scattering, and wave-like tunnelling between branches, on forces from r²SCAN+rVV10", "program": "The DFT code, phono3py 4.13 and FourPhonon 1.3, with our own scripts for the force constants", "known_error": "In our test of r²SCAN+rVV10 near 300 K on 14 crystals of layers or chains, and none of molecules, it was typically a factor of 1.4 from the measured value, and mostly too high."}, "notes": ["The crystal is taken as perfectly ordered, and any mixing of its elements on one kind of site, as in a solid solution, would usually lower the conductivity, and greatly if their masses differ widely.", "The conductivity is a mean over directions, for the perfect lattice as it is at 0 K, whether or not that survives to this temperature.", "The force constants were fitted to the forces in 118 randomly displaced supercells, with Born charges found by perturbation theory with r²SCAN.", "The strongest bonds set the cubic forces' share, which says little of a loosely held atom.", "The carriers' medians are weighted by the heat that each mode carries, and that of the free path needn't be the product of the other two. These medians follow whichever modes still carry the heat, so more scattering can raise them.", "Branches are counted from the lowest at each wavevector.", "The phonons' mesh has 770 wavevectors, and a listed mode's share of the heat is that of all its equivalent wavevectors together. The modes nearest Γ also stand for the longer waves that the mesh misses, so their shares, and those of the lowest frequencies, depend on the mesh. The four-phonon rates are sampled at random, so the lifetime and share of a mode that is scattered mostly that way can be far off.", "Tunnelling between branches is in the conductivity, and is left out of the shares of the heat and of the medians.", "An element's sites are numbered in the order in which the structure lists them.", "Wavevectors q are in the reciprocal axes of the conventional cell. After ≡ comes the shortest equivalent one.", "The values leave out spin–orbit coupling.", "The remaining notes are on the crystal's structure and ground state.", "In a wide-gap oxide of Ti, V, Nb, Ta, Mo or W, the gap in r²SCAN+rVV10 is typically 0 to 15% below the measured edge of absorption, by our tests."], "caution": "Some of these results are doubtful; see the notes after them.", "structure": {"cell": {"a": 6.27, "b": 12.001, "c": 4.829, "beta": 129.65}, "sites": [["Mg", "4e", 0, 0.0942, 0.25], ["W", "4e", 0, 0.5966, 0.25], ["O", "8f", 0.2202, 0.3173, 0.7383], ["O", "8f", 0.2396, 0.4587, 0.227]], "relaxed_in": "r²SCAN+rVV10", "starting_structure": "a calculated one from the Alexandria database"}, "values": {"conductivity_W_per_m_K": 2.7, "conductivity_by_axis_W_per_m_K": {"a": null, "b": null, "c": 3.9}, "principal_conductivities_W_per_m_K": [null, null, 3.9], "isotopically_pure_conductivity_W_per_m_K": 2.7, "conductivity_in_100_nm_grains_W_per_m_K": 2.4, "frequency_below_which_heat_is_carried_in_100_nm_grains_cm-1": {"50%": 71, "90%": 448}, "percent_of_heat_by_the_lowest_three_branches_in_100_nm_grains": 65, "lattice_thermal_diffusivity_mm2_per_s": 0.84, "isochoric_heat_capacity_MJ_per_m3_K": 3.21, "heat_carriers": {"median_free_path_nm": 10, "median_speed_km_per_s": 2.6, "median_lifetime_ps": 3.5, "percent_of_heat_capacity_that_carries_half_the_heat": 1.2}, "frequency_below_which_heat_is_carried_cm-1": {"50%": 62, "90%": 401}, "percent_of_heat_by_frequency_cm-1": {"0 to 100": 72, "100 to 200": 8, "200 to 300": 6, "300 to 400": 4, "400 to 500": 3, "500 to 600": 0, "600 to 700": 3, "over 700": 4}, "percent_of_heat_by_branch": {"1": 22, "2": 21, "3": 27, "4": 7, "5": 1, "6": 1, "7 to 36": 21}, "modes_that_carry_the_most_heat": [{"branch": 3, "at": "q = (0, 1/5, 1/11)", "equivalent_wavevectors": 4, "frequency_cm-1": 50, "speed_km_per_s": 5.2, "lifetime_ps": 7.3, "percent_of_heat": 2.3}, {"branch": 3, "at": "q = (1/7, 1/5, −1/11)", "equivalent_wavevectors": 4, "frequency_cm-1": 50, "speed_km_per_s": 5.4, "lifetime_ps": 6.7, "percent_of_heat": 2.2}, {"branch": 2, "at": "q = (0, 0, 1/11)", "equivalent_wavevectors": 2, "frequency_cm-1": 26, "speed_km_per_s": 3.2, "lifetime_ps": 29, "percent_of_heat": 2.2}, {"branch": 3, "at": "q = (1/7, 0, −1/11)", "equivalent_wavevectors": 2, "frequency_cm-1": 48, "speed_km_per_s": 5.8, "lifetime_ps": 9.0, "percent_of_heat": 2.1}, {"branch": 3, "at": "q = (0, 1/5, 0)", "equivalent_wavevectors": 2, "frequency_cm-1": 14, "speed_km_per_s": 2.5, "lifetime_ps": 76, "percent_of_heat": 2.1}, {"branch": 3, "at": "q = (1/7, 1/5, 0)", "equivalent_wavevectors": 4, "frequency_cm-1": 59, "speed_km_per_s": 5.3, "lifetime_ps": 6.0, "percent_of_heat": 1.9}, {"branch": 3, "at": "q = (0, 0, 1/11)", "equivalent_wavevectors": 2, "frequency_cm-1": 47, "speed_km_per_s": 5.4, "lifetime_ps": 8.4, "percent_of_heat": 1.8}, {"branch": 3, "at": "q = (1/7, 0, 0)", "equivalent_wavevectors": 2, "frequency_cm-1": 57, "speed_km_per_s": 5.5, "lifetime_ps": 7.2, "percent_of_heat": 1.5}], "heat_capacity_weighted_anharmonic_linewidth_percent_of_frequency": 6.1, "cubic_forces_at_classical_thermal_displacements_percent_of_harmonic": 20, "four_phonon_percent_of_heat_carrying_phonons_scattering": 16, "tunnelling_percent_of_conductivity": 19}, "ground_state": {"method": "r²SCAN+rVV10", "program": "dft", "energy_above_hull_meV_per_atom": 81, "magnetic_order": "none"}, "notes_on_the_results": {"notes": ["The direction of the lowest principal value lies along b.", "The lowest value by direction isn't settled, since much of it is tunnelling between modes, which this method overestimates across weakly bound layers or chains. So only the highest counts as a value.", "The conductivity would be 16% higher without four-phonon scattering, and 1% lower in the relaxation-time approximation.", "Our own correction for the longest sound waves, which phono3py's mesh samples poorly, gives 10% of the conductivity.", "The grains' walls are taken to scatter every phonon. The conductivity in grains includes 0.51 W/(m K) of tunnelling, which was calculated again with the walls' scattering added to the modes' widths.", "Tunnelling isn't calculated again for the mean values without four-phonon scattering and with one isotope of each element, but is held at 0.51 W/(m K).", "By the fitted force constants, the lowest optical mode at Γ is 89 cm⁻¹, moving the atoms mostly along a, with 82% of its kinetic energy on W and 11% on O; and the lowest mode of the waves that double the cell, at the zone-boundary point q = (1, 0, 0) ≡ (0, 1, 0), is 44 cm⁻¹, with 72% of its kinetic energy on W, 18% on O (13% on O2) and 10% on Mg. A mode can be low because its atoms are heavy, so these shares needn't show which atom is held most loosely.", "At 600 K its phonons are strongly damped. Heat then also shifts their frequencies, which is left out, and can change the value by a third or more.", "A separate calculation of its harmonic spectrum, by frozen waves, found no imaginary mode at its own wavevectors.", "The remaining notes are on the crystal's structure and ground state.", "The crystal lies 81 meV per atom above another structure of this formula, a measured one (COD 9013903) in space group P2/c."]}, "run_times": {"this_property": ["Drawing of randomly displaced supercells: 2 s on 4 vCPUs (AMD EPYC).", "r²SCAN+rVV10 single point, 82 runs: from 4 s (48 atoms, 2×2×2 k-mesh) to 22 s (60 atoms, 12 k-points) on 16 vCPUs, summing to 13 min.", "r²SCAN+rVV10 single point, 40 runs: from 11 s (36 atoms, 9 k-points) to 19 s (36 atoms, 12 k-points) on 4 vCPUs (AMD EPYC), summing to 10 min.", "r²SCAN DFPT permittivity and Born charges with their ground state (12 atoms, 60 k-points, further k-points of its own for the field's response): 9 s on 16 vCPUs (AMD EPYC).", "phono3py and FourPhonon, phonon Boltzmann transport with three-phonon scattering and randomly sampled four-phonon processes, after a fit of force constants to given forces (12 atoms, 770 three-phonon q-points): 6.4 min on 16 vCPUs (AMD EPYC).", "Together these used 5.9 vCPU-hours."]}}